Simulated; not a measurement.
{"formula": "Ba2CeUS6", "space_group": "P2_1/c", "property": "relaxed structure and formation energy", "method": {"name": "r²SCAN+rVV10", "program": "dft", "known_error": "On compounds of Pa to Cm in our tests, with or without rVV10, it missed over 50 measured formation enthalpies by 0.07 to 0.08 eV per atom and 147 volumes by 2.2% on average. Its competing phases and elements may have used any of our builds. Put on one zero, their energies agreed within 0.13 meV per atom in nine of ten, but about one magnetic run in fifty ended in another state."}, "notes": ["A learned potential took the relaxation's first steps, and DFT finished it. No distortion of lower symmetry was looked for, except any that an order of spins or orbitals brings, so the crystal may be unstable against one.", "The values with spin–orbit coupling rest on a further run, with no atom moved and the spins started along c. All the others leave it out. With Pa to Cm we haven't tested the coupling's effect on the formation energy against measurement, and it can differ much between functionals and between programs.", "The hull is built from a list of measured and predicted phases of these elements, in the same method. Most of those were relaxed by a learned potential and then loosely by DFT, which in a few left the potential's cell as it was.", "In our tests the cohesive energies of Th to Cm missed by up to 1 eV per atom.", "A label such as S1 counts that element's sites, in the structure's order.", "The formation energy is relative to bcc Ba, fcc Ce, α-U and orthorhombic S₈.", "Our list of phases has no other structure of this formula, so none was compared.", "r²SCAN leaves the 4f electron of trivalent Ce at the Fermi level, which can make an insulator a metal. A partly filled 4f shell has several states in r²SCAN, and a calculation can end in one that is up to 0.1 eV per atom above the lowest.", "A partly filled 5f shell has several states in r²SCAN, and a calculation can end in one that is up to 0.1 eV per atom above the lowest, with another gap and another ranking of the magnetic orders.", "The moments on uranium are the spins alone, without the orbital moment, which opposes the spin and is usually as large or larger. The real moments on uranium, and their order, may be quite different, or they may vanish.", "Uranium has no stable isotope, so this crystal is radioactive.", "r²SCAN+rVV10 can choose the wrong magnetic order, or give one to a crystal that really has none.", "The moment on Ce is the spin alone, without the orbital moment, which opposes the spin and is usually larger."], "caution": "Some of these results are doubtful; see the notes after them.", "structure": {"cell": {"a": 7.224, "b": 7.544, "c": 12.651, "beta": 124.68}, "sites": [["Ba", "4e", 0.2685, 0.0656, 0.7499], ["Ce", "2a", 0, 0, 0], ["U", "2d", 0.5, 0, 0.5], ["S", "4e", 0.1648, 0.0249, 0.2591], ["S", "4e", 0.2548, 0.6915, 0.0479], ["S", "4e", 0.3623, 0.2094, 0.0507]], "relaxed_in": "r²SCAN+rVV10", "before_relaxation": {"source": "a calculated one from the Alexandria database", "space_group": "P2_1/c", "cell": {"a": 7.283, "b": 7.564, "c": 12.72, "beta": 124.76}, "sites": [["Ba", "4e", 0.2673, 0.0612, 0.7498], ["Ce", "2a", 0, 0, 0], ["U", "2d", 0.5, 0, 0.5], ["S", "4e", 0.1672, 0.0244, 0.2566], ["S", "4e", 0.2562, 0.6984, 0.0464], ["S", "4e", 0.3521, 0.2112, 0.0487]]}}, "values": {"formation_energy_eV_per_atom": -2.203, "energy_above_hull_meV_per_atom": 0, "cohesive_energy_eV_per_atom": 5.53, "band_gap_eV": 0.07, "gap_is_direct": true, "least_direct_gap_eV": 0.07, "density_g_per_cm3": 4.95, "volume_Å3_per_atom": 28.34, "magnetic_order": "antiferromagnetic", "kind_of_order_is_decided_in_this_method": false, "net_moment_μB_per_formula_unit": 0.0, "formation_energy_with_spin_orbit_eV_per_atom": -2.213, "band_gap_with_spin_orbit_eV": 0.0, "dimensions_of_bonding": 3, "is_polar": false, "nearest_neighbours_Å": {"U–S": 2.61, "Ce–S": 2.78, "Ba–S": 3.14}, "neighbours": {"Ba": "8 S at 3.14 to 3.63 Å [1 more S at 4.21 Å]", "Ce": "6 S (2 at 2.78, 2 at 2.80 and 2 at 2.81 Å) [CeS₆ octahedron]", "U": "6 S (4 at 2.61 and 2 at 2.63 Å) [US₆ octahedron]", "S1": "1 U at 2.61 Å, 1 Ce at 2.78 Å and 2 Ba at 3.14 and 3.20 Å", "S2": "1 U at 2.61 Å, 1 Ce at 2.81 Å and 3 Ba (1 at 3.16, 1 at 3.43 and 1 at 3.63 Å)", "S3": "1 U at 2.63 Å, 1 Ce at 2.80 Å and 3 Ba (1 at 3.18, 1 at 3.41 and 1 at 3.63 Å)"}, "lowest_mixture_of_other_formulas": [{"formula": "Ba2US4", "space_group": "Pbam", "share_of_atoms": 0.467, "formation_energy_eV_per_atom": -2.22, "structure_is_from": "Alexandria"}, {"formula": "BaCe2S5", "space_group": "P2_1/c", "share_of_atoms": 0.4, "formation_energy_eV_per_atom": -2.202, "structure_is_by_analogy": true}, {"formula": "BaU2S5", "space_group": "P2_1/c", "share_of_atoms": 0.133, "formation_energy_eV_per_atom": -2.038, "structure_is_from": "the Materials Project"}], "energy_above_that_mixture_meV_per_atom": -14}, "notes_on_the_results": {"notes": ["Through its 8 S, Ba shares faces with 1 Ce and 1 U, edges with 4 Ba, 2 Ce and 2 U, and corners with 6 Ba, 1 Ce and 1 U. Through its 6 S, Ce shares faces with 2 Ba, edges with 4 Ba, and corners with 2 Ba and 6 U. Through its 6 S, U shares faces with 2 Ba, edges with 4 Ba, and corners with 2 Ba and 6 Ce.", "The relaxed crystal is itself among the listed phases, one from Alexandria.", "The magnetic order is undecided, since the lowest states are too close to rank with confidence.", "The band gap is direct, at the zone-boundary point k = (0, 0.5, 0.5). r²SCAN puts the filled 5f levels of uranium too high and the empty ones too low, so the real gap may be much wider than r²SCAN's. Here k is in the reciprocal axes of the conventional cell.", "With spin–orbit coupling any gap is at most 0.04 eV."]}, "run_times": {"relaxation_and_ground_state": ["The learned potential PET-OMat, first guess at the structure, which DFT may not use (20 atoms): 11 s on 4 vCPUs (AMD EPYC).", "r²SCAN+rVV10 single point, 12 runs: from 13 s (20 atoms, 75 k-points, light settings) to 3.3 min (40 atoms, 32 k-points, spin-polarised, light settings) on 16 vCPUs, summing to 17 min.", "r²SCAN+rVV10 relaxation, with its SCF unconverged (20 atoms, 72 k-points, spin-polarised): 6.0 min on 16 vCPUs (Intel Xeon).", "r²SCAN+rVV10 relaxation (20 atoms, 72 k-points, spin-polarised, 7 steps): 29 min on 32 vCPUs (Intel Xeon).", "r²SCAN+rVV10 single point, 15 runs (spin-polarised): from 5.8 min (40 atoms, 32 k-points, light settings) to 19 min (20 atoms, 168 k-points) on 16 vCPUs, summing to 2.1 h.", "r²SCAN+rVV10 single point with band energies, 3 runs (20 atoms, spin-polarised): from 61 s (60 k-points, bands at 15 k-points) to 3.7 min (168 k-points, bands at 239 k-points) on 16 vCPUs, summing to 8.2 min.", "r²SCAN+rVV10+SOC single point with band energies (20 atoms, 60 k-points, bands at 15 k-points): 3.9 min on 16 vCPUs (Intel Xeon).", "Together these used 58 vCPU-hours."]}}